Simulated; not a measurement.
{"formula": "V2Rh3Zn", "space_group": "P4/mmm", "property": "orbital make-up of the electronic states", "method": {"name": "r²SCAN, with Löwdin's projections of the states", "program": "our DFT code", "known_error": "In our tests on 61 crystals, our DFT code and VASP agreed within 0.05 eV on a centre and 1 point on a share nine times in ten, but another choice of orbitals often changes a share by 10 to 60% of itself, and typically moves a centre by 0.1 eV, or by 0.3 for an early metal's d and 0.7 for a metal's p."}, "notes": ["Our DFT code projects the states on free atoms' orbitals, made orthogonal by Löwdin's method, and our own script averages over energy, so counts and shares are approximate.", "A shell's centre is the mean energy of the middle 80% of its filled states, over all its element's atoms, and its marks are the means around their 10% and 90% points. Its count includes its share of the bonds, so a formally empty shell has one too.", "In our tests against measurement (in arXiv:1505.05245 and arXiv:2007.11150), r²SCAN put the d states of Zn and Cd 1.6 to 3.2 eV too high.", "Energies are from the Fermi level, and states are counted down to −12 eV, or −17 for V 3d and Zn 3d. A shell may have gaps between its marks, so its centre is a mean and needn't be a level. Weight in a distant band can pull a mark far out, and the centre too.", "Densities of states are of both spins, and are converged to about 5%, except beside narrow peaks and in dips. Those at the Fermi level are averaged over about 0.1 eV, so beside a steep edge they take in its tail.", "The rest of the states lies in shells that aren't named, such as most elements' outer s, or in no orbital, as between the atoms. Most metals' empty p shells aren't projected on, so their neighbours' counts and shares take in part of that weight.", "The remaining notes are on the crystal's structure and ground state.", "r²SCAN can give a metal moments that are too large, or that the real one lacks, and can choose the wrong order."], "structure": {"cell": {"a": 2.811, "c": 10.254}, "sites": [["V", "2g", 0, 0, 0.1731], ["Rh", "1c", 0.5, 0.5, 0], ["Rh", "2h", 0.5, 0.5, 0.3309], ["Zn", "1b", 0, 0, 0.5]], "relaxed_in": "r²SCAN", "starting_structure": "a calculated one from the Alexandria database"}, "values": {"filled_shells": {"V 3d": {"electrons_per_atom": 3.8, "centre_eV": -2.28, "lower_mark_eV": -4.6, "upper_mark_eV": -0.3}, "Rh 4d": {"electrons_per_atom": 8.4, "centre_eV": -3.06, "lower_mark_eV": -4.9, "upper_mark_eV": -1.2}, "Zn 3d": {"electrons_per_atom": 10.0, "centre_eV": -7.17, "lower_mark_eV": -7.5, "upper_mark_eV": -6.2}}, "states_at_the_fermi_level_per_eV_per_atom": 0.62, "mean_states_per_eV_per_atom_in_ranges_from_the_fermi_level": {"−1.5 to 0 eV": 0.85, "−0.3 to 0 eV": 0.73, "0 to 0.3 eV": 0.57, "0 to 1.5 eV": 0.99}, "shares_at_the_fermi_level_percent": {"V 3d": 58, "Rh 4d": 29, "the rest": 13}, "states_at_the_fermi_level_per_eV_per_atom_of_its_element": {"V 3d": 1.08, "Rh 4d": 0.36, "Zn 3d": 0.01}}, "ground_state": {"method": "r²SCAN", "program": "our DFT code", "energy_above_hull_meV_per_atom": 26, "magnetic_order": "antiferromagnetic"}, "notes_on_the_results": {"notes": ["Within 1.5 eV of the Fermi level the density of states, per eV and atom and averaged over about 0.1 eV, is highest (1.32) at +0.65 eV. Within 1.5 eV of the Fermi level it is lowest (0.56) at +0.20 eV."]}, "run_times": {"this_property": ["Our DFT code, r²SCAN single point with density of states (12 atoms, 507 k-points, 2,116-point k-mesh for the density of states, spin-polarised): 45 s on 16 vCPUs (AMD EPYC)."]}}